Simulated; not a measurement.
{"formula": "ErPaMoO6", "space_group": "P4_2nm", "property": "effective masses", "method": {"name": "r²SCAN without spin–orbit coupling or phonons, as the bare bands' conductivity masses, averaged over each edge's carriers at 300 K", "program": "Our DFT code and BoltzTraP2 26.3.1"}, "notes": ["A carrier's mass is the harmonic mean over directions.", "The distance to the next band is the least at one k-point, among the states within 0.1 eV of the edge.", "The masses are averaged over magnetic domains.", "A density-of-states mass is that of one band with both spins which would hold as many carriers.", "Real 4f levels, which are left out, can lie within the gap, and then take the place of a band edge.", "The moments are held in their order, which a real crystal may have lost at 300 K. Another order, even of nearly the same energy, can halve or double a heavy mass.", "In reality an actinide's 5f bands are much changed by spin–orbit coupling and by correlation, which are left out, so the figures for any edge that is made of them are only a rough guide.", "The remaining notes are on the crystal's structure and ground state.", "Few compounds of Pa have been made, so a missing competing phase is likelier than usual.", "Er is calculated as trivalent, with its 4f electrons held in the core, so their moment and levels are left out. Its PAW file is pslibrary's, regenerated with an added f projector that was set by agreement with VASP.", "The ground state's values with spin–orbit coupling are our DFT code's without it, plus the changes that VASP finds in r²SCAN, since our DFT code can't add it with our PAW files that hold 4f electrons in the core.", "r²SCAN can choose the wrong magnetic order, or give one to a crystal that really has none."], "caution": "Some of these results are doubtful; see the notes after them.", "values": {"electron_mass_mₑ": 12, "electron_masses_by_direction_mₑ": {"in the ab plane": 18, "along c": 7.6}, "electron_density_of_states_mass_mₑ": 6.8, "effective_density_of_conduction_states_at_300_K_per_cm3": 4.5e+20, "conduction_bottom_at": "R", "distance_to_the_next_conduction_band_of_its_spin_eV": 0.0, "distance_to_the_conduction_bottom_of_the_other_spin_eV": 0.74, "hole_mass_mₑ": 14, "hole_masses_by_direction_mₑ": {"in the ab plane": 17, "along c": 11}, "hole_density_of_states_mass_mₑ": 8.8, "effective_density_of_valence_states_at_300_K_per_cm3": 6.5e+20, "valence_top_at": "A", "distance_to_the_next_valence_band_of_its_spin_eV": 0.0, "distance_to_the_valence_top_of_the_other_spin_eV": 2.26}, "structure": {"cell": {"a": 4.939, "c": 10.123}, "sites": [["Er", "2a", 0, 0, 0], ["Pa", "2a", 0, 0, 0.3349], ["Mo", "2a", 0, 0, 0.6675], ["O", "4c", 0.1847, 0.1847, 0.5105], ["O", "4c", 0.1908, 0.1908, 0.8246], ["O", "4c", 0.2097, 0.2097, 0.172]], "relaxed_in": "r²SCAN", "starting_structure": "a calculated one from the Alexandria database"}, "ground_state": {"method": "r²SCAN", "program": "our DFT code", "energy_above_hull_meV_per_atom": 188, "magnetic_order_without_4f_moments": "ferromagnetic", "kind_of_order_is_decided_in_this_method": false}, "notes_on_the_results": {"notes": ["The gap of these bands, 0.50 eV, is well under HSE06's, 1.80, but HSE06 can overstate the gaps of such compounds, so either may be the nearer.", "The real crystal may be a metal, without these band edges.", "The remaining notes are on the crystal's structure and ground state.", "The magnetic order is undecided, since an order that lay near or below parallel spins in rougher runs has no final run on this structure.", "A distortion to a lower symmetry strains the crystal by up to 0.7% and shifts atoms by up to 0.04 Å, which is averaged out in the structure that is given.", "The ground state's band edges weren't searched for again with spin–orbit coupling, so its gap with that may be too wide.", "Without a U, the gap in r²SCAN of a compound with moments on an open d shell can be several times too narrow."], "on_the_method": {"known_error": "We have no test on magnets or on bands as narrow as its electrons' and holes', whose masses depend strongly on the functional, and whose real carriers often hop as small polarons."}}, "run_times": {"this_property": ["Our DFT code, r²SCAN single point with band energies, 5 runs (18 atoms, 168 k-points, spin-polarised): from 59 s (bands at 320 k-points) to 98 s (bands at 294 k-points) on 16 vCPUs, summing to 6.3 min.", "BoltzTraP2, band interpolation and Boltzmann transport (18 atoms, 6 bands, 452 irreducible k-points): 9 s on 4 vCPUs (Intel Xeon).", "Together these used 1.7 vCPU-hours."]}}